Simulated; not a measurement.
{"formula": "TiFeRuSi", "space_group": "F-43m", "property": "Mössbauer parameters", "of": {"nucleus": "57Fe"}, "method": {"name": "r²SCAN", "program": "dft", "known_error": "In our tests its isomer shifts missed 37 measured ones by 0.07 mm/s on average, and its splittings were typically a quarter off, but far more in FeSi, FeP and FeSe and where d orbitals are nearly degenerate."}, "notes": ["The parameters are for atoms at rest. Velocities are for the γ ray of 14.41 keV.", "The isomer shift is against α-iron, at room temperature, from the density at the nucleus by a straight line that is fitted to the measured shifts of 37 sites.", "The remaining notes are on the crystal's structure and ground state.", "r²SCAN puts the magnetic metals Cr, Fe and Co too low in energy beside many of their compounds, so one that has been made can seem unstable, most of all where that element is among its competing phases.", "In an intermetallic compound, boride, carbide or silicide of a transition metal, the gap in r²SCAN can be too wide as well as too narrow."], "values": {"sites": {"Fe": {"isomer_shift_mm_per_s": 0.29, "quadrupole_splitting_mm_per_s": 0}}}, "structure": {"cell": {"a": 5.821}, "sites": [["Ti", "4a", 0, 0, 0], ["Fe", "4c", 0.25, 0.25, 0.25], ["Ru", "4d", 0.75, 0.75, 0.75], ["Si", "4b", 0.5, 0.5, 0.5]], "relaxed_in": "r²SCAN", "starting_structure": "a calculated one from the Open Quantum Materials Database"}, "ground_state": {"method": "r²SCAN", "program": "dft", "energy_above_hull_meV_per_atom": 39, "magnetic_order": "none"}, "notes_on_the_results": {"notes": ["By Löwdin's projections, Fe's d orbitals hold 7.07 electrons. These counts move charge from anions to cations, so they compare only between sites with like neighbours, and to about 0.03 electron."]}, "run_times": {"this_property": ["r²SCAN single point with electric field gradients (4 atoms, 9×9×9 k-mesh): 4 s on 4 vCPUs (AMD EPYC).", "r²SCAN single point (4 atoms, 9×9×9 k-mesh): 4 s on 4 vCPUs (AMD EPYC).", "Together these used 32 vCPU-seconds."]}}